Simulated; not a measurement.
{"property": "migration barrier of a dopant or an impurity", "host": "YF3", "host_structure": "orthorhombic", "guest": "Al", "defect": "interstitial Al", "charge": 3, "unpaired_electrons": 0, "choice_of_charge": "A rough first look in r²SCAN tried the charges +3 and +1. This one was taken as the lowest of those over part of the gap. It needn't be the stable one at a given Fermi level.", "definition": "The highest point of the lowest path that was found on which the guest can travel without end in at least one direction, counted from the defect's lowest form (a form is a relaxed local minimum), at a fixed charge and spin. As for diffusion in equilibrium, the path needn't pass through that form, though a guest that starts there has to get out of it first. The guest may take a host atom's site while that atom stays beside it (within 3.3 Å for the lowest form, unless the path has a lower one, and about 4.6 Å on the way, or 0.3 Å more in the larger cell). It leaves out the energy to form the defect, and any trapping at others.", "method": "Plane-wave PAW DFT in our DFT code, on the host's r²SCAN lattice, with the supercell fixed and all atoms free. Forms were relaxed from many starts and joined by climbing-image elastic bands, in r²SCAN at 420 eV, in 64 sites with one mean-value k-point. The search then went on from its low forms and hops in 256 sites with the Γ point. In all it took 196 relaxations and 176 bands in r²SCAN. r²SCAN's barrier is from single points on the deciding structures, at 520 eV with one mean-value k-point. HSE06's adds to each of those the change from r²SCAN to HSE06 in the 64-site cell, where both relaxed the forms and the bands. HSE06 had no search of its own. The barrier has no spin polarisation. Single points at 420 eV, with the searches' k-points, then tested the lowest form and the highest saddle against r²SCAN's triplet and, if that lay under 2.5 eV above, against a start with opposite spins. Warnings about magnetism can come from those. A charged cell has a uniform background, and no correction, which would nearly cancel in a barrier. There is no zero-point, thermal, spin–orbit or added dispersion term.", "known_errors": "Against measured barriers of interstitials, r²SCAN missed 13 in covalent semiconductors, mostly silicon, by 0.11 eV on average (at worst 0.75 too low); 5 of H, Li and He in TiO₂, SnO₂ and In₂O₃ by 0.42 eV on average (at worst 1.15 too low); and 10 loosely measured ones, most in nitrides, by 0.43 eV on average (at worst 1.15 too low). HSE06 did about as well. None was of a halogen or in HfO₂, ZrO₂ or Al₂O₃, and a measured barrier can include trapping or be along a harder direction. The search can miss a lower form or path. A second one, with other random starts and twice the effort, moved 3 of 97 barriers by over 0.1 eV. VASP, on the same structures, came within 0.02 eV of 18 r²SCAN barriers of closed-shell defects in hosts with a gap, on average, and 0.11 at worst.", "migration_barrier_eV": {"r2SCAN": 2.19, "HSE06": 2.17}, "r2SCAN_barrier_is_for_travel": "along [0 1 0]", "directions": {"about": "These are r²SCAN's as relaxed, and those by extent count from form A. Directions and planes are in the conventional cell, and stand for their equivalents, which together may span more dimensions than one path does. All but the lowest had a lighter search, and so are upper bounds.", "r2SCAN_barriers_by_extent_of_travel_eV": {"along [0 1 0]": 2.19, "in all three dimensions": 2.5}}, "path": {"about": "Structures and energies here are r²SCAN's as relaxed, before the final single points, and energies count from form A. A letter stands for all of a form's copies by symmetry, and a hop may be taken either way. Up to five of the lowest forms are listed, with those on the path. Other atoms than those named may lie well off their sites.", "forms": {"A": {"r2SCAN_energy_eV": 0.0, "is": "Al between the sites. Nearest to the guest are 6 F at 1.77 to 1.80 Å."}, "B": {"r2SCAN_energy_eV": 1.25, "is": "Al between the sites. Nearest to the guest are 6 F at 1.73 to 1.84 Å."}, "C": {"r2SCAN_energy_eV": 1.35, "is": "Al between the sites. Nearest to the guest are 6 F at 1.77 to 1.91 Å."}, "D": {"r2SCAN_energy_eV": 1.39, "is": "Al between the sites. Nearest to the guest are 6 F at 1.75 to 1.87 Å."}, "E": {"r2SCAN_energy_eV": 1.89, "is": "Al between the sites. Nearest to the guest are 6 F at 1.72 to 1.79 Å."}}, "hops": [{"hop": 1, "between": ["A", "C"], "largest_moves": "F by 1.1 Å and Al by 0.7 Å", "r2SCAN_energies_along_it_eV": [0.0, 0.18, 0.89, 1.39, 1.35]}, {"hop": 2, "between": ["B", "C"], "largest_moves": "Al by 0.9 Å", "r2SCAN_energies_along_it_eV": [1.25, 1.39, 1.6, 1.43, 1.35]}, {"hop": 3, "between": ["B", "E"], "largest_moves": "F by 1.1 Å, Al by 0.9 Å and F by 0.9 Å", "r2SCAN_energies_along_it_eV": [1.25, 1.77, 2.01, 2.19, 2.02, 1.89], "is_the_highest": true}], "a_sequence_of_hops_that_repeats": [1, 2, 3, 3, 2, 1], "at_the_highest_saddle": "Nearest to the guest are 5 F at 1.69 to 1.82 Å."}, "r2SCAN_as_relaxed_by_sites_in_the_supercell_eV": {"64": 2.33, "256": 2.19, "64, for the larger cell's form and saddle": 2.33}, "structures": {"about": "The cells are the host's r²SCAN ones. The atoms are those within 4.5 Å of the guest, in Å from it, as r²SCAN relaxed them. The saddle needn't lie beside the lowest form.", "space_group": "Pnma (62)", "conventional_cell_ang": [[6.374, 0.0, 0.0], [0.0, 6.862, 0.0], [0.0, 0.0, 4.377]], "supercell_ang": [[12.748, 0.0, -8.754], [-12.748, 0.0, -8.754], [0.0, 13.723, 8.754]], "lowest_form": ["Al 0.00 0.00 0.00", "F -0.25 -1.65 -0.58", "F 0.25 1.65 0.57", "F -0.82 -0.46 1.52", "F 0.82 0.46 -1.52", "F 1.65 -0.42 0.58", "F -1.65 0.42 -0.58", "F 1.01 0.43 2.85", "F -1.02 -0.43 -2.85", "Y -2.45 -1.93 0.37", "Y 2.45 1.93 -0.37", "Y 1.05 -1.87 2.41", "Y -1.05 1.87 -2.41", "Y 0.81 -1.84 -2.69", "Y -0.82 1.84 2.69", "F -0.89 -2.95 1.67", "F 0.89 2.95 -1.67", "F 2.10 -2.94 0.64", "F -2.10 2.94 -0.64", "F 2.87 -1.69 -1.73", "F -2.88 1.69 1.73", "F 3.29 1.69 1.73", "F -3.29 -1.69 -1.73", "F 4.07 0.42 -0.51", "F -4.07 -0.41 0.51", "F -1.10 -3.02 -2.74", "F 1.10 3.02 2.74", "F 1.02 -3.84 -1.65", "F -1.03 3.84 1.65", "F 3.20 -1.60 2.53", "F -3.20 1.61 -2.53", "Y 4.02 -1.75 0.24", "Y -4.02 1.75 -0.24", "F -2.13 0.40 3.83", "F 2.13 -0.40 -3.83", "F -0.23 -1.70 4.12", "F 0.23 1.70 -4.12", "F -2.13 -3.91 -0.50", "F 2.13 3.91 0.50"], "highest_saddle": ["Al 0.00 0.00 0.00", "F -1.67 0.25 0.06", "F 0.61 -1.08 -1.20", "F 1.42 0.22 0.96", "F 0.49 1.27 -1.12", "F -0.30 -1.45 1.05", "F -0.32 2.01 1.12", "Y -0.72 0.35 2.66", "Y 2.86 0.21 -0.93", "Y -0.42 0.22 -3.09", "F -2.22 -1.01 -2.20", "F 2.78 -1.88 -0.05", "F -1.18 -3.14 -0.85", "F -2.26 1.43 -2.25", "Y 1.02 -3.35 -0.27", "F -2.44 -1.05 2.32", "F 1.82 0.22 -3.06", "F 2.75 2.27 -0.06", "F 0.84 -1.02 3.37", "F -2.54 1.52 2.30", "Y 0.98 3.69 -0.25", "F 0.92 1.50 3.40", "Y -3.75 0.22 -0.92", "F -1.20 3.57 -0.87", "F -0.28 -2.00 -3.30", "F -3.46 -1.89 -0.02", "F -0.26 2.43 -3.24", "Y -2.25 -3.20 1.41", "F -3.48 2.32 -0.04", "F 1.90 -3.17 2.01", "F 1.97 -3.21 -2.31", "Y -2.24 3.62 1.38"]}, "warnings_in_any_run_including_those_set_aside": {"cutoff_below_recommended": "The cutoff of 420 eV is below the recommended 500 eV.", "neb_end_point": "The first end point is at least 1.356 eV higher than another geometry on the same side of the energy maximum, so the barrier from this end point is underestimated.", "barrier_in_doubt": "The path is highest at an end point, so it has no barrier, to the accuracy of force_tolerance.", "lost_moment": "An atom or the cell lost its initial magnetic moment."}, "run_times": ["a first look at one charge, with several r²SCAN relaxations side by side, in our DFT code (65 atoms): 99 s on 16 vCPUs (AMD EPYC).", "a stretch of the search, which is many r²SCAN relaxations and elastic bands, in our DFT code, 4 runs (65 to 257 atoms): 494 to 6,183 s each on 16 vCPUs (AMD EPYC).", "r²SCAN single point, in our DFT code, 2 runs (65 atoms): 17 to 21 s each on 16 vCPUs (AMD EPYC).", "r²SCAN single point, at the higher cutoff and on the finer mesh, in our DFT code, 4 runs (257 atoms): 76 to 95 s each on 16 vCPUs (AMD EPYC).", "relaxations in r²SCAN and then in HSE06, in our DFT code (65 atoms): 48 s on 16 vCPUs (AMD EPYC).", "elastic bands in r²SCAN and then in HSE06, with their ends' relaxations, in our DFT code, 3 runs (65 atoms): 182 to 219 s each on 16 vCPUs (AMD EPYC).", "HSE06 single point, in our DFT code (65 atoms): 43 s on 16 vCPUs (AMD EPYC).", "r²SCAN single points that test a closed shell against spin-polarised states, in our DFT code, 3 runs (65 to 257 atoms): 48 to 240 s each on 16 vCPUs (AMD EPYC)."]}